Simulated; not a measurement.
{"formula": "BiSBr", "space_group": "Pnma", "property": "effective masses", "method": {"name": "r²SCAN+rVV10 without spin–orbit coupling or phonons, as the bare bands' conductivity masses, averaged over each edge's carriers at 300 K", "program": "The DFT code and BoltzTraP2 26.3.1", "known_error": "Without spin–orbit coupling, masses in compounds of Tl, Pb, Bi, Po or At can be far off, and in our tests on two lead chalcogenides were about four times the measured ones or more."}, "notes": ["A carrier's mass is the harmonic mean over directions.", "The distance to the next band is the least at one k-point, among the states within 0.1 eV of the edge.", "Spin–orbit coupling on its heavy atoms can change the masses markedly.", "Spin–orbit coupling splits a degenerate valence top, and can make the holes' density-of-states mass lighter.", "Coordinates of k are in the reciprocal axes of the conventional cell.", "The remaining notes are on the crystal's structure and ground state.", "A crystal with this formula and space group has been made, but this one began from another, predicted structure, and needn't have the same arrangement of atoms.", "Without spin–orbit coupling, the gap in r²SCAN+rVV10 of a compound of Pb, Bi or Po can be far wider than the real one, as it is in PbTe and Bi₂Te₃.", "With spin–orbit coupling a gap in r²SCAN+rVV10 is usually too narrow, so it needn't be nearer the real one than the gap without."], "caution": "Some of these results are doubtful; see the notes after them.", "structure": {"cell": {"a": 10.995, "b": 4.104, "c": 7.745}, "sites": [["Bi", "4c", 0.1399, 0.25, 0.0953], ["S", "4c", 0.3996, 0.25, 0.3702], ["Br", "4c", 0.3838, 0.25, 0.8812]], "relaxed_in": "r²SCAN+rVV10", "starting_structure": "a calculated one from the Open Quantum Materials Database"}, "values": {"electron_mass_mₑ": 0.62, "electron_masses_by_direction_mₑ": {"along b": 0.3, "along a": 0.99, "along c": 1.8}, "electron_density_of_states_mass_mₑ": 1.6, "effective_density_of_conduction_states_at_300_K_per_cm3": 4.9e+19, "conduction_bottom_at": "near k = (0, 0, 0.22)", "distance_to_the_next_conduction_band_eV": 0.23, "hole_mass_mₑ": 3.0, "hole_masses_by_direction_mₑ": {"along b": 2.4, "along c": 2.8, "along a": 4.2}, "hole_density_of_states_mass_mₑ": 9.7, "effective_density_of_valence_states_at_300_K_per_cm3": 7.6e+20, "valence_top_at": "near k = (0.5, 0.15, 0.5)", "distance_to_the_next_valence_band_eV": 0.0}, "ground_state": {"method": "r²SCAN+rVV10", "program": "dft", "energy_above_hull_meV_per_atom": 16, "magnetic_order": "none"}, "notes_on_the_results": {"notes": ["Two bands meet at the valence top, to within 5 meV.", "With spin–orbit coupling the conduction bottom is at Γ, so the electrons' masses may differ from these.", "The remaining notes are on the crystal's structure and ground state.", "The crystal's relaxation moved far from the starting structure.", "The crystal lies 16 meV per atom above another structure of this formula, one from the Materials Project in space group Pnma too but with its atoms arranged differently."]}, "run_times": {"this_property": ["r²SCAN+rVV10 single point with band energies, 6 runs (12 atoms, 36 k-points): from 6 s (bands at 36 k-points) to 22 s (bands at 320 k-points) on 16 vCPUs, summing to 82 s.", "r²SCAN+rVV10 single point with band energies (12 atoms, 36 k-points, bands at 2 k-points): 8 s on 4 vCPUs (Intel Xeon).", "BoltzTraP2, band interpolation and Boltzmann transport (12 atoms, 8 bands, 680 irreducible k-points): 17 s on 4 vCPUs (AMD EPYC).", "Together these used 24 vCPU-minutes."]}}